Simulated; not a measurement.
{"formula": "ZnC4N4H2S6", "space_group": "Pbcn", "property": "Bader charges", "method": {"name": "r²SCAN+rVV10, with Bader's analysis of the density", "program": "our DFT code", "known_error": "In our tests on over 100 crystals, our DFT code's and VASP's mean charges of an element differed by 0.01 e in the median, and by about 0.3 e at most, in perchlorates, where our DFT code's match a calculation with all the electrons."}, "notes": ["Sites are numbered by element in the order of the structure's list, and are given only where an element's atoms differ by 0.05 e or more.", "A Bader charge is not an oxidation state: in a salt it's usually smaller, and in an alloy it also counts how the atoms share the space.", "Our own script averages the atoms' charges, and gives any maximum of the density on a bond between two like atoms of a non-metal or metalloid to those atoms.", "The remaining notes are on the crystal's structure and ground state.", "The gap in r²SCAN+rVV10 is typically 20 to 30% too narrow, by our tests."], "structure": {"cell": {"a": 12.688, "b": 11.572, "c": 7.499}, "sites": [["Zn", "4c", 0, 0.1522, 0.25], ["C", "8d", 0.0938, 0.3045, 0.5716], ["C", "8d", 0.2428, 0.1187, 0.2006], ["N", "8d", 0.168, 0.2293, 0.6189], ["N", "8d", 0.2413, 0.2316, 0.1919], ["H", "8d", 0.1566, 0.1417, 0.6176], ["S", "8d", 0.0287, 0.2757, 0.0073], ["S", "8d", 0.145, 0.0326, 0.287], ["S", "8d", 0.1408, 0.4416, 0.6158]], "relaxed_in": "r²SCAN+rVV10", "starting_structure": "a measured one from the Crystallography Open Database"}, "values": {"mean_charges_e": {"Zn": 0.96, "C": 0.22, "N": -0.78, "H": 0.5, "S": 0.05}, "charges_of_unlike_sites_e": {"C1": 0.14, "C2": 0.3, "N1": -0.85, "N2": -0.72, "S1": -0.02, "S2": -0.18, "S3": 0.35}, "mean_basin_volumes_Å3": {"Zn": 13.3, "C": 9.0, "N": 13.4, "H": 2.8, "S": 27.8}}, "ground_state": {"method": "r²SCAN+rVV10", "program": "our DFT code", "energy_above_hull_meV_per_atom": 253, "magnetic_order": "none"}, "run_times": {"this_property": ["Our DFT code, r²SCAN+rVV10 single point with Bader charges (68 atoms, 54 k-points): 1.9 min on 16 vCPUs (Intel Xeon)."]}}